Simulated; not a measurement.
{"formula": "Bi4As3S", "space_group": "Pm", "property": "surface energy and work function", "of": {"face": "(1 0 -1)", "terminations": ["2 Bi, with AsS at 0.22 Å beneath it as cut", "2 As, with 2 Bi at 0.14 Å beneath it as cut"]}, "method": {"name": "r²SCAN+rVV10 on a slab", "program": "dft", "known_error": "In our r²SCAN tests, work functions were 0.2 eV too low on average and up to 0.7 (37 faces of 16 crystals), and five elements' mean surface energies within 21% of measurement; compounds' are untested."}, "notes": ["The surface stress is rough: in our test on one face of a metal, it went from 0.8 to 1.9 N/m with the mesh and the thickness.", "The cut breaks 8.3 Bi–As (2.80 to 3.14 Å) and 2.8 Bi–S (3.23 Å) bonds per nm², for the two new faces together.", "The slab's two sides differ, so its energy and stress are their means, and any pair of numbers is in the order of the terminations.", "The slab is bare and stoichiometric. A learned potential (PET-OMat) chose its cut and starting positions, from which r²SCAN+rVV10 relaxed it, with its middle held. A reconstruction may have been missed, and no other thickness was tried.", "The values leave out spin–orbit coupling."], "structure": {"cell": {"a": 7.36, "b": 4.334, "c": 7.211, "beta": 110.33}, "sites": [["Bi", "1a", 0, 0, 0], ["Bi", "1a", 0.4951, 0, 0.4957], ["Bi", "1b", 0.0046, 0.5, 0.5115], ["Bi", "1b", 0.5029, 0.5, 0.012], ["As", "1a", 0.214, 0, 0.7456], ["As", "1a", 0.7135, 0, 0.2454], ["As", "1b", 0.2118, 0.5, 0.2425], ["S", "1b", 0.6937, 0.5, 0.736]], "relaxed_in": "r²SCAN+rVV10", "starting_structure": "a calculated one from the Alexandria database", "slab": {"atoms": 24, "thickness_A": 17.9, "surface_cell": {"a": 4.33, "b": 8.32, "gamma": 90.0}}}, "values": {"mean_surface_energy_J_per_m2": 0.48, "work_function_eV": [3.99, 4.0], "mean_tensile_surface_stress_averaged_over_directions_N_per_m": 1.0, "outer_atoms_move_out_from_slab_middle_A": [{"Bi": -0.03}, {"As": -0.09}]}, "ground_state": {"method": "r²SCAN+rVV10", "program": "dft", "energy_above_hull_meV_per_atom": 73, "magnetic_order": "none"}, "notes_on_the_results": {"notes": ["Another cut of this face gives 0.43 J/m², as the mean of its two sides."]}, "run_times": {"this_property": ["The learned potential PET-OMat, first guess at the structure, which DFT may not use (8 atoms): 7 s on 4 vCPUs (AMD EPYC).", "The learned potential PET-OMat, screening and relaxations of candidate slabs, 3 runs (at most 112 atoms): from 51 s (1 face) to 2.4 min (13 faces) on 16 vCPUs (Intel Xeon), summing to 4.2 min.", "r²SCAN+rVV10 relaxation in a fixed cell, 5 runs (cell with vacuum): from 15 s (16 atoms, 45 k-points, 6 steps) to 74 s (24 atoms, 45 k-points, 12 steps) on 16 vCPUs, summing to 3.2 min.", "r²SCAN+rVV10 single point, 8 runs: from 30 s (24 atoms, 91 k-points, cell with vacuum) to 2.0 min (16 atoms, 490 k-points) on 16 vCPUs, summing to 10 min.", "Together these used 4.7 vCPU-hours.", "These runs were for 5 cuts of its faces together."]}}